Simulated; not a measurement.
{"material": "amorphous Ta₂O₅", "defect": "S in place of Ta", "method": "These results are calculated by density functional theory, in the hybrid HSE06 unless a key names another functional. The film is modelled by 6 periodic cells, with no surface, which were chosen from 8 for a low energy and a wide gap. First the learned potential PET-MAD-S 1.6 quenched them from the melt at about 70 K/ps, with springs to keep hot anions from pairing. r²SCAN then aged each by keeping whichever of over 100 local disturbances lowered it, and r²SCAN+rVV10 relaxed it to zero stress. Plain r²SCAN then relaxed its atoms once more. Each site is a random Ta atom of a cell. The film only relaxes about the defect, and isn't melted or annealed with it, so an impurity that was there during growth may be bonded otherwise. Our plane-wave PAW DFT code relaxed each charge at fixed volume and spin, first in r²SCAN (500 eV) from distorted starts and from the neighbouring charges' structures, and then in HSE06 (450 eV) from the best of those, at Γ. Spin–orbit coupling and zero-point motion are left out. Charged cells have Kumagai and Oba's correction, and vertical levels that of Gake et al., both in our own code, with the film's dielectric constants from perturbation theory in r²SCAN, at Γ in one to three of its cells.", "known_error": "In our tests, mostly on vacancies, H and main-group guests in oxides and nitrides, a site's thermodynamic level in HSE06 moved by 0.05 eV in VASP at the same structures (root mean square), by 0.2 in a cell four times as large, and by 0.2 with 60% more starts, which moved a mean of six sites by 0.1. Most hardly moved, and a few by 1 eV or more. Those starts moved HSE06's vertical levels by 0.4 eV, and formation energies in both HSE06 and r²SCAN by 0.2, apart from two sites in Si₃N₄. Where we compared them, HSE06's gaps of such cells lay from about 1.5 eV under measured ones (SiO₂ and AlN) to about 1 over (Nb₂O₅), so whether a level near an edge is in a real film's gap isn't settled.", "check_against_measurements": "In HSE06, eleven vertical levels in amorphous oxides were 0.9 eV from measured absorption, photoemission and detrapping energies (root mean square), which misses our bar of 0.6, though an absorption also has the attraction that these leave out. The error in a change was 1.2 eV, against 2.1 for predicting none. HSE06's thermodynamic levels in two silicate glasses failed against redox potentials in melts: under 80% of pairs were in order, and changes were worse than predicting none. A melt compensates each charge and these cells don't, and the errors follow the defect's charge, by about 1 eV for each unit.", "definitions": "A level is the Fermi level at which two relaxed charges are equal in energy, whatever barrier lies between them. A vertical level keeps the atoms of its first charge, and has no attraction between electron and hole. Each method's edges are its own highest filled and lowest empty levels of the same cell with nothing added. They can be tail states, and they and the film's own traps can lie on the miscoordinated atoms that a fast quench leaves. U is the level at which a charge gains an electron less that at which it loses one. It is given only at sites where every carrier is on or beside the defect, and the spin on the S changes in both steps with no bond between anions made or broken, so its mean needn't be the difference of the mean levels. A carrier counts as spread if under about half of it lies in a sphere of 15 atoms' volume. So small a cell can't hold a shallow, hydrogen-like state. A state with no unpaired electron is spin-restricted. Each method has its own state of each charge, which is the lowest that it found, except that one with a spread carrier has to be 0.7 eV lower to count, and one with a carrier trapped elsewhere 0.5 eV. Charges that weren't tried can be lower, as the film itself can trap further carriers. A bond is any contact within 0.45 Å of the covalent radii's sum that no third atom bridges at over 80°. Formation energies have the Fermi level at the method's own valence edge, and exchange atoms with orthorhombic S₈ and bcc Ta. They leave out what the glass itself gained, where undoing the defect shows a gain. If the S held all the change, its formal valence would be the charge plus 5. An atom's spin or share is that in its Voronoi cell.", "charges_tried": ["+1", "0", "−1"], "site": "3 of 6", "place_angstrom": [3.69, 8.22, 8.07], "bonds_of_the_Ta_that_was_there_in_r2scan": "O at 1.83, O at 1.89, O at 1.93, O at 2.00, O at 2.04, O at 2.57 Å", "the_host_cells_atoms_by_number_of_bonds_in_r2scan": {"O": {"2": 53, "3": 22}, "Ta": {"5": 11, "6": 16, "7": 3}}, "structure_before_relaxing_made_from_the_r2scan_host": {"lattice_angstrom": [[11.624, -0.407, 0.183], [-0.397, 11.579, -0.076], [0.184, -0.077, 10.814]], "positions_angstrom": {"O1": [2.91, 5.74, 5.23], "O2": [9.47, 3.87, 9.41], "O3": [9.46, 6.57, 5.04], "O4": [4.05, 11.35, 11.11], "O5": [1.87, 8.79, 4.01], "O6": [4.8, 4.68, 3.79], "O7": [8.58, 9.22, 6.25], "O8": [9.9, 10.97, 2.96], "O9": [0.18, 5.49, 5.6], "O10": [2.19, 9.93, 1.69], "O11": [-0.23, 8.32, 6.18], "O12": [9.39, 3.57, 1.46], "O13": [-0.16, 4.14, 3.32], "O14": [2.23, 11.22, 5.72], "O15": [3.24, 1.93, 1.43], "O16": [4.48, 6.99, 6.96], "O17": [4.44, 8.81, 9.88], "O18": [5.48, 8.97, 5.09], "O19": [1.56, 3.87, 1.14], "O20": [4.92, 6.21, 9.63], "O21": [5.24, 0.93, 8.6], "O22": [9.74, 9.31, 0.92], "O23": [8.48, 1.84, 3.33], "O24": [10.16, 2.31, 7.24], "O25": [7.59, 8.34, 3.46], "O26": [4.18, 1.59, 3.75], "O27": [10.09, -0.37, 7.92], "O28": [4.41, 3.44, 9.27], "O29": [1.49, 6.33, 2.96], "O30": [11.2, 1.51, 1.53], "O31": [-0.09, 6.08, 8.19], "O32": [5.13, 4.33, 6.66], "O33": [-0.27, 8.4, 2.58], "O34": [5.94, 2.55, 2.35], "O35": [7.23, 10.84, 2.43], "O36": [6.73, 3.68, 8.77], "O37": [1.76, 13.21, -1.05], "O38": [2.32, 7.27, 9.05], "O39": [6.88, 7.98, 7.79], "O40": [6.9, 8.16, 10.64], "O41": [7.65, 4.67, 3.51], "O42": [7.25, 4.02, 0.59], "O43": [9.58, 0.05, 10.85], "O44": [4.47, 10.83, 3.06], "O45": [11.07, 4.9, 0.4], "O46": [9.02, 6.4, 2.07], "O47": [0.69, 7.58, 11.17], "O48": [9.08, 4.74, 6.98], "O49": [2.39, 8.75, 6.8], "O50": [6.99, 10.84, 4.9], "O51": [8.37, 1.56, 9.04], "O52": [4.29, 4.05, 0.85], "O53": [3.9, 2.04, 6.41], "O54": [9.53, 7.35, 7.84], "O55": [-0.35, 10.74, 5.89], "O56": [5.95, 5.96, 11.87], "O57": [0.88, 0.93, 7.91], "O58": [3.18, -1.08, 8.9], "O59": [7.08, 11.04, 7.51], "O60": [3.07, 7.34, 1.13], "O61": [5.25, 8.53, 2.11], "O62": [0.72, -0.31, 0.19], "O63": [7.61, 5.75, 9.79], "O64": [0.04, 9.92, 8.49], "O65": [0.96, 2.04, 5.49], "O66": [4.92, 9.73, 7.63], "O67": [6.52, 6.42, 5.03], "O68": [2.02, 0.41, 3.39], "O69": [6.92, -0.78, 10.13], "O70": [1.96, 4.55, 9.61], "O71": [7.03, 2.34, 6.74], "O72": [9.84, 0.5, 5.37], "O73": [8.9, 9.35, 9.11], "O74": [9.72, 6.78, 10.38], "O75": [2.49, 3.43, 3.85], "Ta76": [10.29, 7.63, 1.27], "Ta77": [10.3, 11.22, 1.13], "Ta78": [0.98, 6.12, 9.67], "Ta79": [8.75, 0.09, 3.91], "Ta80": [5.81, 4.73, 10.26], "Ta81": [4.82, 5.68, 5.52], "Ta82": [10.14, 9.24, 7.38], "Ta83": [10.43, 6.03, 6.7], "Ta84": [1.26, 9.54, 5.57], "Ta85": [11.37, 3.35, 1.74], "Ta86": [1.44, 5.05, 4.26], "Ta87": [9.15, 4.9, 10.83], "Ta88": [5.32, 2.56, 7.62], "Ta89": [5.12, -0.74, 9.55], "Ta90": [1.64, 8.18, 2.1], "Ta91": [2.95, 3.08, 10.59], "Ta92": [7.98, 7.63, 9.27], "Ta93": [4.91, 7.6, 0.51], "Ta94": [6.03, 9.7, 3.36], "Ta95": [8.53, -0.27, 9.2], "Ta96": [7.65, 3.27, 2.39], "Ta97": [1.54, -0.26, 9.19], "Ta98": [6.67, 9.5, 6.53], "Ta99": [4.18, 3.25, 2.73], "Ta100": [2.67, 1.37, 5.02], "Ta101": [3.47, 0.06, 2.2], "Ta102": [11.16, 0.83, 6.7], "Ta103": [8.04, 6.6, 3.88], "Ta104": [8.47, 3.08, 7.84], "S105": [3.69, 8.22, 8.07]}}, "gap_in_hse06_ev": 4.79, "gap_in_r2scan_ev": 3.71, "levels": [{"charges": "+1/0", "above_valence_edge_in_hse06_ev": 4.47, "below_conduction_edge_in_hse06_ev": 0.33, "above_valence_edge_in_r2scan_ev": 3.44}, {"charges": "0/−1", "above_valence_edge_in_hse06_ev": 1.79, "below_conduction_edge_in_hse06_ev": 3.01, "above_valence_edge_in_r2scan_ev": 1.1}, {"charges": "+1/−1", "above_valence_edge_in_hse06_ev": 3.13, "below_conduction_edge_in_hse06_ev": 1.67, "above_valence_edge_in_r2scan_ev": 2.27}], "vertical_levels": [{"from_charge": "0", "to_charge": "+1", "above_valence_edge_in_hse06_ev": 0.36, "below_conduction_edge_in_hse06_ev": 4.43}, {"from_charge": "0", "to_charge": "−1", "above_valence_edge_in_hse06_ev": 3.65, "below_conduction_edge_in_hse06_ev": 1.14}, {"from_charge": "−1", "to_charge": "0", "above_valence_edge_in_hse06_ev": 0.43, "below_conduction_edge_in_hse06_ev": 4.36}], "u_by_charge_in_hse06_ev": {"0": -2.68}, "states_in_hse06": [{"charge": "+1", "unpaired_electrons": 0, "lowest_of_the_charges_tried_at_fermi_levels": "below 3.13 eV", "formation_energy_in_r2scan_ev": 5.84, "correction_included_in_hse06_ev": -0.13, "bonds_of_the_added_S": "O at 1.44, O at 1.46, O at 1.49, O at 1.50 Å", "unpaired_electrons_tried_in_either_method": [0], "starts": {"HSE06": 1, "r²SCAN": 10}, "largest_force_ev_per_angstrom": 0.021, "relaxed_positions_of_atoms_that_moved_over_0.15_angstrom": {"O1": [2.96, 5.94, 5.01], "O2": [9.48, 3.72, 9.39], "O4": [4.08, 11.65, 11.21], "O6": [4.9, 4.57, 3.94], "O7": [8.74, 9.14, 6.13], "O12": [9.41, 3.79, 1.53], "O14": [2.35, 11.05, 5.94], "O15": [3.11, 1.99, 1.55], "O16": [4.14, 6.83, 7.12], "O17": [4.56, 9.11, 10.45], "O22": [9.63, 9.36, 0.79], "O24": [10.12, 2.34, 7.1], "O25": [7.55, 8.38, 3.73], "O27": [10.01, -0.41, 7.75], "O29": [1.3, 6.49, 2.88], "O32": [4.99, 4.33, 6.73], "O33": [-0.23, 8.68, 2.39], "O37": [1.59, 13.36, -0.99], "O38": [2.55, 7.5, 8.82], "O39": [6.91, 7.82, 7.7], "O43": [9.59, 0.08, 10.67], "O45": [11.13, 4.88, 0.24], "O46": [9.05, 6.64, 2.2], "O49": [2.41, 8.39, 6.64], "O51": [8.32, 1.43, 8.76], "O57": [0.76, 1.02, 7.91], "O58": [3.19, -0.7, 8.97], "O59": [6.8, 10.59, 7.6], "O61": [5.31, 8.36, 2.26], "O66": [4.29, 9.03, 7.96], "O68": [2.05, 0.22, 3.57], "O69": [6.9, -0.59, 10.19], "O70": [2.15, 4.73, 9.65], "O72": [9.89, 0.51, 5.21], "O75": [2.47, 3.7, 3.7], "Ta86": [1.43, 5.22, 4.18], "Ta89": [5.01, -0.76, 9.78], "Ta97": [1.49, -0.09, 9.19], "Ta98": [6.89, 9.26, 6.36], "Ta100": [2.72, 1.18, 5.22], "S105": [3.39, 7.95, 7.68]}}, {"charge": "0", "unpaired_electrons": 1, "carriers": "on or beside the defect", "formation_energy_in_r2scan_ev": 9.28, "bonds_of_the_added_S": "O at 1.46, O at 1.50, O at 1.50 Å", "atoms_with_most_spin": [{"atom": "S105", "spin": 0.4}, {"atom": "O38", "spin": 0.21, "from_the_added_atom_angstrom": 2.2, "bonds": "Ta at 1.77 Å"}, {"atom": "O66", "spin": 0.16, "from_the_added_atom_angstrom": 1.5, "bonds": "S at 1.50, Ta at 2.42, Ta at 2.54 Å"}], "unpaired_electrons_tried_in_either_method": [1], "starts": {"HSE06": 1, "r²SCAN": 18}, "largest_force_ev_per_angstrom": 0.02, "relaxed_positions_of_atoms_that_moved_over_0.15_angstrom": {"O4": [4.04, 11.54, 11.2], "O5": [1.76, 8.9, 3.99], "O7": [8.69, 9.15, 6.15], "O14": [2.27, 11.19, 5.87], "O17": [4.52, 9.03, 10.14], "O38": [2.28, 7.26, 8.89], "O49": [2.59, 8.6, 6.64], "O51": [8.35, 1.46, 8.86], "O57": [0.76, 1.02, 7.93], "O58": [3.19, -0.78, 8.89], "O59": [6.92, 10.73, 7.56], "O66": [4.69, 9.41, 7.53], "O68": [2.03, 0.33, 3.52], "O69": [6.89, -0.62, 10.17], "Ta89": [5.02, -0.75, 9.72], "Ta98": [6.83, 9.31, 6.41], "S105": [3.74, 8.26, 7.53]}}, {"charge": "−1", "unpaired_electrons": 0, "carriers": "on or beside the defect", "lowest_of_the_charges_tried_at_fermi_levels": "above 3.13 eV", "formation_energy_in_r2scan_ev": 10.39, "correction_included_in_hse06_ev": 0.2, "bonds_of_the_added_S": "O at 1.50, O at 1.54, O at 1.55 Å", "unpaired_electrons_tried_in_either_method": [0, 2], "starts": {"HSE06": 1, "r²SCAN": 28}, "largest_force_ev_per_angstrom": 0.022, "relaxed_positions_of_atoms_that_moved_over_0.15_angstrom": {"O1": [2.93, 5.85, 5.1], "O4": [4.12, 11.5, 11.17], "O14": [2.31, 11.08, 5.82], "O16": [4.22, 6.94, 7.07], "O17": [4.55, 8.99, 10.2], "O27": [10.25, -0.38, 7.94], "O33": [-0.23, 8.52, 2.46], "O38": [2.33, 7.07, 8.64], "O49": [2.41, 8.43, 6.7], "O58": [3.23, -0.81, 8.9], "O59": [7.32, 11.12, 7.42], "O64": [0.2, 9.9, 8.34], "O66": [5.13, 10.0, 7.67], "O75": [2.47, 3.6, 3.73], "Ta100": [2.71, 1.2, 5.11], "S105": [3.34, 7.9, 7.82]}}]}